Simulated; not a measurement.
{"formula": "MnMoS4", "space_group": "P-6m2", "property": "orbital make-up of the electronic states", "method": {"name": "r²SCAN+rVV10, with Löwdin's projections of the states", "program": "our DFT code", "known_error": "In our tests on 61 crystals, our DFT code and VASP agreed within 0.05 eV on a centre and 1 point on a share nine times in ten, but another choice of orbitals often changes a share by 10 to 60% of itself, and typically moves a centre by 0.1 eV, or by 0.3 for an early metal's d and 0.7 for a metal's p."}, "notes": ["Our DFT code projects the states on free atoms' orbitals, made orthogonal by Löwdin's method, and our own script averages over energy, so counts and shares are approximate.", "A shell's centre is the mean energy of the middle 80% of its filled states, over all its element's atoms, and its marks are the means around their 10% and 90% points. Its count includes its share of the bonds, so a formally empty shell has one too.", "Energies are from the valence-band top, and states are counted down to −12 eV, or −17 for Mo 4d and S 3p. A shell may have gaps between its marks, so its centre is a mean and needn't be a level. Weight in a distant band can pull a mark far out, and the centre too.", "The shares of the highest filled and the lowest empty state are means over any states that are degenerate with them. Those within 0.3 eV can differ, since a flatter band nearby can outweigh that state.", "The rest of the states lies in shells that aren't named, such as most elements' outer s, or in no orbital, as between the atoms. Most metals' empty p shells aren't projected on, so their neighbours' counts and shares take in part of that weight.", "The remaining notes are on the crystal's structure and ground state.", "Without a U, the gap in r²SCAN+rVV10 of a compound with moments on an open d shell can be several times too narrow.", "r²SCAN+rVV10 can choose the wrong magnetic order, or give one to a crystal that really has none."], "caution": "The crystal's structure or ground state is in some doubt; see the notes after the results.", "structure": {"cell": {"a": 3.198, "c": 12.05}, "sites": [["Mn", "1a", 0, 0, 0], ["Mo", "1d", "1/3", "2/3", 0.5], ["S", "2h", "1/3", "2/3", 0.1168], ["S", "2i", "2/3", "1/3", 0.3716]], "relaxed_in": "r²SCAN+rVV10", "starting_structure": "a calculated one from the Open Quantum Materials Database"}, "values": {"filled_shells": {"Mn 3d": {"electrons_per_atom": 5.4, "centre_eV": -3.24, "lower_mark_eV": -5.3, "upper_mark_eV": -1.3}, "Mo 4d": {"electrons_per_atom": 5.1, "centre_eV": -3.63, "lower_mark_eV": null, "upper_mark_eV": -1.2}, "S 3p": {"electrons_per_atom": 4.4, "centre_eV": -3.79, "lower_mark_eV": -6.1, "upper_mark_eV": -1.5}}, "shares_within_0.3_eV_of_the_valence_band_top_percent": {"S 3p": 52, "Mn 3d": 29, "Mo 4d": 15, "the rest": 4}, "shares_within_0.3_eV_of_the_conduction_band_bottom_percent": {"S 3p": 53, "Mn 3d": 36, "Mo 4d": 5, "the rest": 6}, "shares_of_the_highest_filled_state_percent": {"S 3p": 50, "Mo 4d": 45, "the rest": 5}, "shares_of_the_lowest_empty_state_percent": {"S 3p": 50, "Mn 3d": 38, "Mo 4d": 5, "the rest": 7}}, "ground_state": {"method": "r²SCAN+rVV10", "program": "our DFT code", "energy_above_hull_meV_per_atom": 85, "magnetic_order": "antiferromagnetic"}, "notes_on_the_results": {"notes": ["Part of Mo 4d lies far down, among the s bands, which pull its lower mark down to −8.8 eV, so that isn't given as a value.", "The remaining notes are on the crystal's structure and ground state.", "The crystal's relaxation moved far from the starting structure.", "The crystal's relaxation began in space group Amm2 with 6 atoms in the primitive cell, and ended within 0.03 Å of the higher symmetry of space group P-6m2.", "A non-collinear magnetic order, of which none was calculated, is likely to be lower.", "In its magnetic order, a distortion strains the crystal by up to 0.3% and shifts atoms by up to 0.04 Å, which is averaged out in the structure that is given."]}, "run_times": {"this_property": ["Our DFT code, r²SCAN+rVV10 single point with density of states (24 atoms, 150 k-points, 810-point k-mesh for the density of states, spin-polarised): 4.0 min on 16 vCPUs (AMD EPYC)."]}}